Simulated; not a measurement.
{"formula": "TeSeO4", "space_group": "Cc", "property": "infrared spectrum", "method": {"name": "r²SCAN, from the harmonic vibrations at Γ and the Born charges", "program": "dft", "known_error": "In our tests of r²SCAN on 200 measured infrared and Raman lines of 41 crystals, half of the frequencies were within 1.6% and nine in ten within 7%, soft ones worst, but no intensity was compared with a measurement."}, "notes": ["By symmetry, the optical modes are 16A′ + 17A″, seen in both Raman and infrared spectra.", "The lines are at their harmonic, transverse frequencies. Stability away from Γ wasn't calculated. Only some are described one by one, mostly the strongest. Intensities are areas, averaged over directions and for a mole of the formula as it's written. A relative one has the largest as 100. Brackets give the direction of the field that is absorbed. Only the main shares of the kinetic energy are given. A line with no motion named may still stretch bonds.", "The values leave out spin–orbit coupling.", "The remaining notes are on the crystal's structure and ground state.", "The gap in r²SCAN is typically 20 to 30% too narrow, by our tests.", "With spin–orbit coupling a gap in r²SCAN is usually too narrow, so it needn't be nearer the real one than the gap without."], "caution": "Some of these results are doubtful; see the notes after them.", "structure": {"cell": {"a": 8.078, "b": 12.558, "c": 4.461, "beta": 123.4}, "sites": [["Te", "4a", 0, 0.1107, 0], ["Se", "4a", 0.0015, 0.3777, 0.2584], ["O", "4a", 0.1882, 0.3902, 0.1808], ["O", "4a", 0.3147, 0.1068, 0.3124], ["O", "4a", 0.4979, 0.4528, 0.885], ["O", "4a", 0.4988, 0.2544, 0.8238]], "relaxed_in": "r²SCAN", "starting_structure": "a measured one from the Crystallography Open Database"}, "values": {"infrared_active_lines": 33, "strongest_line_cm-1": 561, "its_intensity_km_per_mol": 1678, "total_intensity_km_per_mol": 7077, "highest_polar_longitudinal_frequency_cm-1": 843, "lines": [{"frequency_cm-1": 18, "symmetry": "A′ (⊥ b)", "relative_intensity": 6, "raman_active": true, "kinetic_energy": "O 75%, Se 20%", "motion": "turns SeO₃ groups"}, {"frequency_cm-1": 147, "symmetry": "A′ (⊥ b)", "relative_intensity": 31, "raman_active": true, "kinetic_energy": "O 62%, Te 29%"}, {"frequency_cm-1": 200, "symmetry": "A′ (⊥ b)", "relative_intensity": 85, "raman_active": true, "kinetic_energy": "O 87%", "motion": "turns SeO₃ groups"}, {"frequency_cm-1": 371, "symmetry": "A″ (∥ b)", "relative_intensity": 22, "raman_active": true, "kinetic_energy": "O 86%", "motion": "bends SeO₃ groups"}, {"frequency_cm-1": 437, "symmetry": "A″ (∥ b)", "relative_intensity": 37, "raman_active": true, "kinetic_energy": "O 87%", "motion": "stretches Te–O"}, {"frequency_cm-1": 453, "symmetry": "A′ (⊥ b)", "relative_intensity": 16, "raman_active": true, "kinetic_energy": "O 77%, Se 18%", "motion": "bends SeO₃ groups"}, {"frequency_cm-1": 561, "symmetry": "A′ (⊥ b)", "relative_intensity": 100, "raman_active": true, "kinetic_energy": "O 72%, Se 25%", "motion": "stretches Se–O antisymmetrically"}, {"frequency_cm-1": 628, "symmetry": "A′ (⊥ b)", "relative_intensity": 28, "raman_active": true, "kinetic_energy": "O 97%", "motion": "stretches Te–O"}, {"frequency_cm-1": 675, "symmetry": "A″ (∥ b)", "relative_intensity": 40, "raman_active": true, "kinetic_energy": "O 91%", "motion": "stretches Te–O"}, {"frequency_cm-1": 825, "symmetry": "A′ (⊥ b)", "relative_intensity": 3, "raman_active": true, "kinetic_energy": "O 91%", "motion": "stretches Se–O symmetrically"}], "all_absorbing_lines_cm-1": [18, 64, 77, 101, 114, 128, 130, 143, 147, 155, 169, 183, 200, 235, 245, 293, 295, 320, 355, 371, 381, 426, 437, 453, 471, 552, 561, 628, 675, 703, 799, 814, 825], "their_relative_intensities": [6, 0, 0, 1, 0, 2, 9, 0, 31, 0, 4, 1, 85, 4, 5, 0, 0, 1, 0, 22, 0, 2, 37, 16, 12, 0, 100, 28, 40, 5, 0, 8, 3]}, "ground_state": {"method": "r²SCAN", "program": "dft", "energy_above_hull_meV_per_atom": 0, "magnetic_order": "none"}, "notes_on_the_results": {"notes": ["The second strongest line, at 200 cm⁻¹, is 85% as strong as the strongest, so a small error could make them change places.", "The Born charges, as means over directions and each element's atoms, are 5.70 for Te, 3.08 for Se and −2.19 for O.", "The polar mode at 18 cm⁻¹ is so soft that a small error in the forces would move it far.", "The lowest vibration at Γ, at 18 cm⁻¹, is too near zero to tell whether the crystal would distort.", "The remaining notes are on the crystal's structure and ground state.", "The crystal's structure is within 0.1 Å of space group Ima2.", "The crystal's relaxation began in space group P1 with 12 atoms in the primitive cell, and ended within 0.03 Å of the higher symmetry of space group Cc."]}, "run_times": {"this_property": ["r²SCAN DFPT Γ-point phonons, permittivity and Born charges with their ground state (12 atoms, 45 k-points, 96-point k-mesh for the field's response in a reduced basis): 9.0 min on 16 vCPUs (AMD EPYC).", "r²SCAN DFPT Γ-point phonons with their ground state (12 atoms, 200 k-points): 26 min on 16 vCPUs (AMD EPYC).", "Together these used 9.4 vCPU-hours."]}}